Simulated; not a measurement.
{"formula": "Pb3Bi2F12", "space_group": "P1", "property": "Bader charges", "method": {"name": "r²SCAN, with Bader's analysis of the density", "program": "our DFT code", "known_error": "In our tests on over 100 crystals, our DFT code's and VASP's mean charges of an element differed by 0.01 e in the median, and by about 0.3 e at most, in perchlorates, where our DFT code's match a calculation with all the electrons."}, "notes": ["Sites are numbered by element in the order of the structure's list, and are given only where an element's atoms differ by 0.05 e or more.", "A Bader charge is not an oxidation state: in a salt it's usually smaller, and in an alloy it also counts how the atoms share the space.", "Our own script averages the atoms' charges, and gives any maximum of the density on a bond between two like atoms of a non-metal or metalloid to those atoms.", "The values leave out spin–orbit coupling.", "The remaining notes are on the crystal's structure and ground state.", "Without spin–orbit coupling, the gap in r²SCAN of a compound of Pb, Bi or Po can be far wider than the real one, as it is in PbTe and Bi₂Te₃.", "With spin–orbit coupling a gap in r²SCAN is usually too narrow, so it needn't be nearer the real one than the gap without."], "values": {"mean_charges_e": {"Pb": 1.63, "Bi": 2.27, "F": -0.78}, "charges_of_unlike_sites_e": {"F1": -0.76, "F2": -0.81, "F3": -0.76, "F4": -0.81, "F5": -0.75, "F6": -0.8, "F7": -0.81, "F8": -0.77, "F9": -0.79, "F10": -0.75, "F11": -0.81, "F12": -0.78}, "mean_basin_volumes_Å3": {"Pb": 21.0, "Bi": 17.3, "F": 13.9}}, "structure": {"cell": {"a": 4.26, "b": 4.26, "c": 17.096, "alpha": 85.17, "beta": 84.06, "gamma": 59.58}, "sites": [["Pb", "1a", 0, 0, 0], ["Pb", "1a", 0.2195, 0.2595, 0.3972], ["Pb", "1a", 0.601, 0.6345, 0.1991], ["Bi", "1a", 0.4908, 0.3308, 0.7943], ["Bi", "1a", 0.9158, 0.8553, 0.5843], ["F", "1a", 0.0911, 0.2574, 0.5543], ["F", "1a", 0.2551, 0.2907, 0.2494], ["F", "1a", 0.3388, 0.4635, 0.6624], ["F", "1a", 0.3573, 0.3451, 0.9437], ["F", "1a", 0.4215, 0.613, 0.5165], ["F", "1a", 0.5378, 0.6151, 0.3443], ["F", "1a", 0.6587, 0.6602, 0.0455], ["F", "1a", 0.6941, 0.7222, 0.7876], ["F", "1a", 0.8281, 0.9359, 0.4468], ["F", "1a", 0.9553, 0.1061, 0.7083], ["F", "1a", 0.9521, 0.9736, 0.1521], ["F", "1a", 1.0023, 1.0461, 0.8566]], "relaxed_in": "r²SCAN", "starting_structure": "a calculated one from the Materials Project"}, "ground_state": {"method": "r²SCAN", "program": "our DFT code", "energy_above_hull_meV_per_atom": 56, "magnetic_order": "none"}, "run_times": {"this_property": ["Our DFT code, r²SCAN single point with Bader charges (17 atoms, 180 k-points): 42 s on 16 vCPUs (Intel Xeon)."]}}